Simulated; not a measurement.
{"formula": "La3Mg4Ge4", "space_group": "Immm", "property": "Bader charges", "method": {"name": "r²SCAN, with Bader's analysis of the density", "program": "our DFT code", "known_error": "In our tests on over 100 crystals, our DFT code's and VASP's mean charges of an element differed by 0.01 e in the median, and by about 0.3 e at most, in perchlorates, where our DFT code's match a calculation with all the electrons."}, "notes": ["Sites are numbered by element in the order of the structure's list, and are given only where an element's atoms differ by 0.05 e or more.", "A Bader charge is not an oxidation state: in a salt it's usually smaller, and in an alloy it also counts how the atoms share the space.", "Our own script averages the atoms' charges, and gives any maximum of the density on a bond between two like atoms of a non-metal or metalloid to those atoms.", "Electrons between the atoms, as in an electride, count as an atom's unless the density has a maximum there."], "caution": "The crystal's structure or ground state is in some doubt; see the notes after the results.", "values": {"mean_charges_e": {"La": 1.3, "Mg": 1.33, "Ge": -2.3}, "charges_of_unlike_sites_e": {"Mg1": 1.51, "Mg2": 1.15, "Ge1": -1.85, "Ge2": -2.75}, "mean_basin_volumes_Å3": {"La": 26.3, "Mg": 8.7, "Ge": 37.8}}, "structure": {"cell": {"a": 4.407, "b": 4.492, "c": 26.769}, "sites": [["La", "2a", 0, 0, 0], ["La", "4j", 0.5, 0, 0.3588], ["Mg", "4i", 0, 0, 0.2502], ["Mg", "4j", 0.5, 0, 0.0935], ["Ge", "4i", 0, 0, 0.4537], ["Ge", "4j", 0.5, 0, 0.1898]], "relaxed_in": "r²SCAN", "starting_structure": "a calculated one from the Open Quantum Materials Database"}, "ground_state": {"method": "r²SCAN", "program": "our DFT code", "energy_above_hull_meV_per_atom": 58, "magnetic_order": "none"}, "notes_on_the_results": {"notes": ["The remaining notes are on the crystal's structure and ground state.", "Another structure of this formula, one from Alexandria in space group Immm too but with its atoms arranged differently, lies 24 meV per atom below the crystal."]}, "run_times": {"this_property": ["Our DFT code, r²SCAN single point with Bader charges (11 atoms, 432 k-points): 11 s on 16 vCPUs (AMD EPYC)."]}}